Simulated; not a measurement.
{"formula": "Ge2O3", "space_group": "R-3", "property": "relaxed structure and formation energy", "method": {"name": "r²SCAN+rVV10", "program": "dft", "known_error": "On layered crystals in our tests, it missed measured formation enthalpies by 0.08 eV per atom and volumes by 1.9% on average. Its competing phases and elements may have used one too. Put on one zero, their energies agreed within 0.13 meV per atom in nine of ten, but about one magnetic run in fifty ended in another state."}, "notes": ["The hull is built from a list of measured and predicted phases of these elements, in the same method. Most of those were relaxed by a learned potential and then loosely by DFT, which in a few left the potential's cell as it was.", "A label such as Ge1 counts that element's sites, in the structure's order.", "The formation energy is relative to diamond Ge and O₂ molecules.", "The gap in r²SCAN+rVV10 is typically 20 to 30% too narrow, by our tests."], "values": {"formation_energy_eV_per_atom": -1.607, "energy_above_hull_meV_per_atom": 105, "cohesive_energy_eV_per_atom": 4.94, "band_gap_eV": 3.2, "gap_is_direct": false, "least_direct_gap_eV": 3.84, "density_g_per_cm3": 4.86, "volume_Å3_per_atom": 13.22, "magnetic_order": "none", "dimensions_of_bonding": 2, "is_polar": false, "nearest_neighbours_Å": {"Ge–O": 1.88}, "neighbours": {"Ge1": "3 O at 1.97 Å [GeO₃ trigonal pyramid]", "Ge2": "6 O at 1.88 Å [GeO₆ octahedron, angles 84 to 93°]", "O": "3 Ge (2 at 1.88 and 1 at 1.97 Å)"}, "shortest_distances_of_other_pairs_Å": {"Ge–Ge": 2.79}, "lowest_mixture_of_other_formulas": [{"formula": "GeO2", "space_group": "P4_2/mnm", "share_of_atoms": 0.9, "formation_energy_eV_per_atom": -1.903, "structure_is_from": "the Materials Project"}, {"formula": "Ge", "share_of_atoms": 0.1}], "energy_above_that_mixture_meV_per_atom": 105}, "structure": {"cell": {"a": 4.837, "c": 19.571}, "sites": [["Ge", "6c", 0, 0, 0.1042], ["Ge", "6c", 0, 0, 0.3331], ["O", "18f", 0.0007, 0.3507, 0.053]], "relaxed_in": "r²SCAN+rVV10", "before_relaxation": {"source": "a calculated one from the Open Quantum Materials Database", "space_group": "R-3", "cell": {"a": 4.925, "c": 17.637}, "sites": [["Ge", "6c", 0, 0, 0.1154], ["Ge", "6c", 0, 0, 0.3333], ["O", "18f", 0.0015, 0.3549, 0.0594]]}}, "notes_on_the_results": {"notes": ["DFT reaches this structure both by itself and after a learned potential has taken the relaxation's first steps. No distortion of lower symmetry was looked for, except any that an order of spins or orbitals brings, so the crystal may be unstable against one.", "Through its 3 O, Ge1 shares corners with 6 Ge (Ge–O–Ge 128°). Through its 6 O, Ge2 shares edges with 3 Ge, and corners with 6 Ge (Ge–O–Ge 128°).", "The strongest bonds, judged by their lengths, form layers, and the shortest contact between those is Ge–Ge at 3.71 Å.", "Another structure of this formula, one built by analogy in space group P2_1/c, whose strongest bonds, judged by their lengths, form a three-dimensional network, lies 101 meV per atom above the crystal.", "The relaxed crystal is itself among the listed phases, one from OQMD.", "No moments survive from a start with parallel spins.", "The band gap is indirect, from Γ to a point near k = (0.37, 0.22, 0.5). The least direct gap lies at a point near k = (0.3, 0.26, 0.71). Here k is in the reciprocal axes of the conventional cell."]}, "run_times": {"relaxation_and_ground_state": ["The learned potential PET-MAD, first guess at the structure, which DFT may not use (10 atoms): 12 s on 4 vCPUs (Intel Xeon).", "r²SCAN+rVV10 single point, 2 runs (10 atoms, 81 k-points, spin-polarised): 8 s each on 4 vCPUs (AMD EPYC).", "r²SCAN+rVV10 relaxation, 4 runs (10 atoms): from 7 s (81 k-points, 2 steps) to 12 s (4×4×4 k-mesh, 7 steps) on 4 vCPUs (AMD EPYC), summing to 38 s.", "r²SCAN+rVV10 relaxation (10 atoms, 320 k-points, 2 steps): 6 s on 16 vCPUs (AMD EPYC).", "r²SCAN+rVV10 single point with band energies, 3 runs (10 atoms, 81 k-points): from 5 s (bands at 15 k-points) to 11 s (bands at 99 k-points) on 4 vCPUs (AMD EPYC), summing to 23 s.", "Together these used 7.5 vCPU-minutes."]}}